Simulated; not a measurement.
{"formula": "Ir2B3", "space_group": "C2/m", "property": "relaxed structure and formation energy", "method": {"name": "r²SCAN", "program": "our DFT code", "known_error": "On alloys and other crystals with few anions or none in our tests, it missed measured formation enthalpies by 0.05 eV per atom and volumes by 1.5% on average. Its competing phases and elements may have used any of our builds. Put on one zero, their energies agreed within 0.13 meV per atom in nine of ten, but about one magnetic run in fifty ended in another state."}, "notes": ["A learned potential took the relaxation's first steps, and DFT finished it. No distortion of lower symmetry was looked for, except any that an order of spins or orbitals brings, so the crystal may be unstable against one.", "The values with spin–orbit coupling rest on a further run, with no atom moved. All the others leave it out. In our tests on six compounds, our DFT code and VASP differed by 0.01 eV per atom on average in the coupling's effect on the formation energy.", "The hull is built from a list of measured and predicted phases of these elements, in the same method. Most of those were relaxed by a learned potential and then loosely by DFT, which in a few left the potential's cell as it was.", "In our tests the cohesive energies of 22 transition metals missed by 0.4 eV per atom on average, and a compound carries its elements' errors in proportion.", "The states at the Fermi level are averaged over about 0.1 eV.", "A label such as Ir1 counts that element's sites, in the structure's order.", "The formation energy is relative to fcc Ir and α-rhombohedral B."], "values": {"formation_energy_eV_per_atom": -0.11, "energy_above_hull_meV_per_atom": 105, "cohesive_energy_eV_per_atom": 6.67, "band_gap_eV": 0.0, "states_at_fermi_level_per_eV_per_atom": 0.3, "unenhanced_sommerfeld_coefficient_mJ_per_K2_per_mol_of_atoms": 0.71, "density_g_per_cm3": 13.73, "volume_Å3_per_atom": 10.08, "magnetic_order": "none", "formation_energy_with_spin_orbit_eV_per_atom": -0.092, "band_gap_with_spin_orbit_eV": 0.0, "states_at_fermi_level_with_spin_orbit_per_eV_per_atom": 0.28, "dimensions_of_bonding": 3, "is_polar": false, "nearest_neighbours_Å": {"B–B": 1.82, "Ir–B": 2.13}, "neighbours": {"Ir1": "6 B (2 at 2.14, 2 at 2.16 and 2 at 2.20 Å) and 2 Ir at 2.78 and 2.83 Å", "Ir2": "8 B at 2.13 to 2.47 Å and 1 Ir at 2.83 Å", "B1": "4 B (2 at 2.06 and 2 at 2.26 Å) and 4 Ir (2 at 2.13, 1 at 2.14 and 1 at 2.22 Å)", "B2": "2 B at 1.82 Å (120° apart) and 6 Ir (3 at 2.14 to 2.16 and 3 at 2.45 to 2.47 Å)", "B3": "3 B (1 at 1.88 and 2 at 2.06 Å) and 4 Ir (2 at 2.13 and 2 at 2.20 Å)"}, "lowest_mixture_of_other_formulas": [{"formula": "Ir4B5", "space_group": "P2_1/m", "share_of_atoms": 0.9, "formation_energy_eV_per_atom": -0.238, "structure_is_from": "our own calculations"}, {"formula": "B", "share_of_atoms": 0.1}], "energy_above_that_mixture_meV_per_atom": 105}, "structure": {"cell": {"a": 10.423, "b": 3.157, "c": 6.126, "beta": 90.39}, "sites": [["Ir", "4i", 0.1026, 0, 0.1456], ["Ir", "4i", 0.3591, 0, 0.2984], ["B", "4i", 0.1735, 0, 0.4748], ["B", "4i", 0.2628, 0, 0.9287], ["B", "4i", 0.442, 0, 0.6169]], "relaxed_in": "r²SCAN", "before_relaxation": {"source": "a calculated one from the Materials Project", "space_group": "C2/m", "cell": {"a": 10.5, "b": 3.117, "c": 6.25, "beta": 90.43}, "sites": [["Ir", "4i", 0.1032, 0, 0.1478], ["Ir", "4i", 0.3599, 0, 0.2998], ["B", "4i", 0.1744, 0, 0.4721], ["B", "4i", 0.2589, 0, 0.9238], ["B", "4i", 0.4411, 0, 0.6138]]}}, "notes_on_the_results": {"notes": ["Another structure of this formula, one from Alexandria in space group P6_3/mmc, lies 41 meV per atom below the crystal. That structure has a formation energy of −0.151 eV per atom and 10.1 Å³ per atom, and is listed with 10 atoms in its primitive cell. On its own mesh of k-points, that structure's gap is zero in r²SCAN.", "No lower state came from starting with parallel or opposed spins."]}, "run_times": {"relaxation_and_ground_state": ["The learned potential PET-MAD, first guess at the structure, which DFT may not use (10 atoms): 12 s on 4 vCPUs (AMD EPYC).", "Our DFT code, r²SCAN single point, 2 runs (10 atoms): 9 s (384 k-points, light settings) and 14 s (96 k-points, spin-polarised) on 4 vCPUs (AMD EPYC).", "Our DFT code, r²SCAN single point, 9 runs: from 7 s (10 atoms, 864 k-points) to 20 s (20 atoms, 192 k-points, spin-polarised, light settings) on 16 vCPUs (AMD EPYC), summing to 1.8 min.", "Our DFT code, r²SCAN relaxation (10 atoms, 384 k-points, 9 steps): 12 s on 16 vCPUs (AMD EPYC).", "Our DFT code, r²SCAN single point with band energies (10 atoms, 540 k-points, bands at 578 k-points): 9 s on 16 vCPUs (AMD EPYC).", "Our DFT code, r²SCAN single point with density of states (10 atoms, 225 k-points, 1,800-point k-mesh for the density of states): 8 s on 16 vCPUs (AMD EPYC).", "Our DFT code, r²SCAN+SOC single point with density of states (10 atoms, 225 k-points, 1,800-point k-mesh for the density of states): 25 s on 16 vCPUs (AMD EPYC).", "Together these used 46 vCPU-minutes."]}}